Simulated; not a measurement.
{"formula": "CaGeBr4", "space_group": "C2", "property": "one free layer's structure and bands, and the energy to peel it off the crystal", "method": {"name": "r²SCAN+rVV10, with HSE06 for the gap that is marked so", "program": "dft", "known_error": "In our tests its exfoliation energies lay within the wide scatter of measurements for three crystals and 35% under the one measurement for a fourth, the gaps of 11 monolayers were on average a fifth narrower than tunnelling spectra give on a substrate (which itself narrows them), and the ionisation energies of three dichalcogenides were within 0.15 eV of the usual values on a substrate, so that with the narrow gaps their affinities came out 0.4 to 0.6 eV too large, while wide-gap BN's ionisation energy was 1.5 eV too small. Those tests were all without HSE06."}, "notes": ["X lies along the layer's a, and Y along its b.", "The layer's values leave out spin–orbit coupling.", "The shortest contact between the crystal's layers is Br–Br.", "The layer was relaxed with about 14 Å of vacuum between its images, keeping its symmetry, and wasn't tested for distortions or unstable vibrations. Its cell is converged to about 0.3% by its stress, with any steps made between relaxations in fixed cells.", "The space group and the ground state are the bulk crystal's, as are the sizes of the errors in the later notes, though their warnings about the method hold for the layer too.", "The remaining notes are on the crystal's structure and ground state.", "The gap of a halide in r²SCAN+rVV10 is typically 25 to 35% too narrow, by our tests."], "caution": "Some of these results are doubtful; see the notes after them.", "values": {"exfoliation_energy_meV_per_Å2": 11.0, "exfoliation_energy_meV_per_atom": 54, "layer_band_gap_eV": 3.32, "layer_gap_is_direct": false, "layer_least_direct_gap_eV": 3.67, "layer_valence_top_at": "X", "layer_conduction_bottom_at": "Γ", "layer_band_gap_hse06_eV": 3.84, "layer_ionisation_energy_eV": 6.79, "layer_electron_affinity_eV": 3.48, "layer_magnetic_order": "none", "layer_thickness_between_outermost_nuclei_Å": 3.17, "layer_strain_when_freed_percent": 0.0, "layer_spacing_in_the_crystal_Å": 6.25, "shortest_contact_between_layers_Å": 3.9}, "structure": {"free_layer": {"layer_group_in_its_standard_setting": "p211", "cell": {"a": 4.17, "b": 7.132, "gamma": 90.0}, "columns": ["element", "x", "y", "height_Å"], "atoms": [["Ca", 0.0188, 0.0, 0.0], ["Ge", 0.5572, 0.5, 0.0], ["Br", 0.981, 0.6603, -1.583], ["Br", 0.5214, 0.1715, -1.575], ["Br", 0.5214, 0.8285, 1.575], ["Br", 0.981, 0.3397, 1.583]], "relaxed_in": "r²SCAN+rVV10"}, "bulk_crystal": {"cell": {"a": 14.352, "b": 4.17, "c": 7.132, "beta": 119.47}, "sites": [["Ca", "2a", 0, 0, 0], ["Ge", "2b", 0, 0.5376, 0.5], ["Br", "4c", 0.1253, 0.5026, 0.9524], ["Br", "4c", 0.1269, 0.9619, 0.4656]], "relaxed_in": "r²SCAN+rVV10", "starting_structure": "a calculated one from the Open Quantum Materials Database"}}, "ground_state": {"method": "r²SCAN+rVV10", "program": "dft", "energy_above_hull_meV_per_atom": 7, "magnetic_order": "none"}, "notes_on_the_results": {"notes": ["Where the edges lie is less sure than the gap, since other valleys may come close.", "In HSE06, by the DFT code, at the same positions and without spin–orbit coupling, the layer's gap is 3.84 eV, indirect by 0.36 eV. The crystal's gap in HSE06 is 3.59 eV."]}, "run_times": {"this_property": ["r²SCAN+rVV10 single point, 9 runs (6 atoms): from 12 s (120 k-points) to 16 s (24 k-points, cell with vacuum) on 4 vCPUs, summing to 2.1 min.", "r²SCAN+rVV10 relaxation in a fixed cell, 3 runs (6 atoms, 24 k-points, cell with vacuum): from 23 s (4 steps) to 26 s (5 steps) on 4 vCPUs (Intel Xeon), summing to 74 s.", "r²SCAN+rVV10 single point with band energies, 2 runs (6 atoms, 24 k-points, cell with vacuum): 11 s (bands at 51 k-points) and 12 s (bands at 63 k-points) on 16 vCPUs (Intel Xeon).", "r²SCAN+rVV10 single point with band energies (6 atoms, 24 k-points, bands at 13 k-points, cell with vacuum): 19 s on 4 vCPUs (Intel Xeon).", "HSE06 single point with band energies, 2 runs (6 atoms): 19 s (15 k-points, bands at 5 k-points, cell with vacuum) and 53 s (36 k-points, bands at 3 k-points) on 16 vCPUs (Intel Xeon).", "Together these used 40 vCPU-minutes."]}}